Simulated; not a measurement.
{"formula": "Ba4YCo3O12", "space_group": "Cm", "property": "magnetic ordering temperature, exchange couplings and magnons", "method": {"name": "r²SCAN+U (U = 2.3 eV on Co) fit to collinear orders' energies, with a classical Monte Carlo", "program": "The DFT code and UppASD 6.0.2", "known_error": "On oxides and fluorides with a U it was mostly too low, and came within a quarter of the measured ordering temperature for 7 of 9 in our first test but only 1 of 11 in a second, where it gave 0.1 to 2 times the measured one, and it was far too high for a ferromagnetic iodide."}, "notes": ["These values belong to the calculated collinear order, which may well not be the real one, and another order would have others.", "The couplings are from the energies of collinear orders, with the relaxed crystal held. 23 runs were made, in cells of up to 80 atoms. The k-meshes have 27 to 36 points.", "The model leaves out anisotropy, which can hold a collinear order against a small gain.", "The Curie–Weiss temperature is much rougher than an ordering temperature, and can have the wrong sign where couplings compete.", "A coupling's neighbours are the number of such pairs that an atom of its first site has, on average.", "With a U the couplings and magnons may still be too strong. Classical spins order too low, which can hide that in the temperature.", "An element's sites are numbered as they come in the structure.", "The remaining notes are on the crystal's structure and ground state.", "In our tests on oxides, the gap in r²SCAN with a U missed measured ones by 0.5 eV on average, and was about as often too wide as too narrow.", "r²SCAN+U can choose the wrong magnetic order, or give one to a crystal that really has none.", "With a U, an order of the d orbitals can distort a crystal far more than it really does."], "caution": "Some of these results are doubtful; see the notes after them.", "values": {"curie_temperature_K": null, "mean_field_temperature_K": null, "curie_weiss_temperature_K": 16, "model_keeps_the_order": false, "magnon_bandwidth_meV": null, "mean_spins_with_what_they_induce_μB": {"Co2": 1.0, "Co1": 1.0, "Co3": 2.0}, "chief_couplings": [{"pair": "Co2–Co1", "distance_Å": 2.46, "neighbours": 1, "J_meV": 9.3}, {"pair": "Co2–Co3", "distance_Å": 2.48, "neighbours": 1, "J_meV": 1.9}, {"pair": "Co1–Co3", "distance_Å": 4.94, "neighbours": 1, "J_meV": -0.2}, {"pair": "Co1–Co3", "distance_Å": 5.6, "neighbours": 1, "J_meV": 0.6}, {"pair": "Co2–Co2", "distance_Å": 5.76, "neighbours": 4, "J_meV": -0.25}, {"pair": "Co2–Co2", "distance_Å": 5.76, "neighbours": 2, "J_meV": -0.13}, {"pair": "Co3–Co3", "distance_Å": 5.76, "neighbours": 2, "J_meV": -0.8}, {"pair": "Co3–Co3", "distance_Å": 5.76, "neighbours": 4, "J_meV": 0.3}]}, "structure": {"cell": {"a": 9.969, "b": 5.758, "c": 10.035, "beta": 109.79}, "sites": [["Ba", "2a", 0, 0, 0], ["Ba", "2a", 0.1554, 0, 0.4587], ["Ba", "2a", 0.4137, 0, 0.2347], ["Ba", "2a", 0.5704, 0, 0.7125], ["Y", "2a", 0.2857, 0, 0.8535], ["Co", "2a", 0.6985, 0, 0.0882], ["Co", "2a", 0.7864, 0, 0.349], ["Co", "2a", 0.8696, 0, 0.6114], ["O", "2a", 0.054, 0, 0.7123], ["O", "2a", 0.5067, 0, 0.9852], ["O", "2a", 0.6845, 0, 0.4791], ["O", "2a", 0.8906, 0, 0.2228], ["O", "4b", 0.1727, 0.2833, 0.2257], ["O", "4b", 0.2375, 0.2678, 0.9823], ["O", "4b", 0.3258, 0.2677, 0.7125], ["O", "4b", 0.3982, 0.2831, 0.4755]], "relaxed_in": "r²SCAN+U (U = 2.3 eV on Co)", "starting_structure": "a guess, made by putting other elements into another crystal's structure, and relaxing or resizing it with learned potentials"}, "ground_state": {"method": "r²SCAN+U", "program": "dft", "energy_above_hull_meV_per_atom": 19, "magnetic_order": "ferromagnetic"}, "notes_on_the_results": {"notes": ["They are fitted to E = −Σ J e·e over pairs of unit vectors, so a positive J favours parallel spins. There are 16 couplings, out to 6.2 Å, which take in those of longer bonds. Of the couplings, 6 are too small to tell from none, and taken as none. The fit misses the energies by 0.02 meV per spin, where those energies span 8.2 meV per spin. One of the orders lies 0.57 meV per spin below the calculated order.", "All of one atom's couplings add up to: Co2 +9.98, Co1 +9.67, Co3 +1.73 meV.", "Cooled in UppASD, the model ends in another collinear order, 0.64 meV per spin below this order. That gain is 15.3% of the cooled state's energy. In that state the Co3–Co3 pairs at 5.76 Å that are parallel in this order have a mean cosine of −0.33, and the Co2–Co2 pairs at 5.76 Å that are parallel in this order have a mean cosine of −0.33.", "In a classical Monte Carlo (UppASD) the cooled state orders at 5.6 K, against 38 K in mean field. Since that state isn't the collinear order that was calculated, neither of its temperatures is given as a value. In one direction its order has next to no stiffness, since its layers or chains are hardly coupled or since couplings cancel, and a lone layer or chain of such spins never quite orders. So the Monte Carlo's figure is only an estimate: the temperature at which the order spreads across the finite sample that was simulated, or across one of its layers. Whether and where the real crystal orders would depend on its anisotropy and on quantum fluctuations, which are left out.", "With the same couplings, quantum spins that all had one S would have mean-field and Curie–Weiss temperatures (S + 1)/S times as large as these classical ones. But the model's moments differ in size, and if the real spins do too, no such factor holds.", "The remaining notes are on the crystal's structure and ground state.", "The crystal's relaxation began in space group C2/m with 20 atoms in the primitive cell, and didn't keep that symmetry."]}, "run_times": {"this_property": ["r²SCAN+U single point, 23 runs (spin-polarised): from 68 s (40 atoms, 36 k-points) to 9.1 min (80 atoms, 3×3×3 k-mesh) on 16 vCPUs (AMD EPYC), summing to 85 min.", "UppASD, classical Heisenberg Monte Carlo temperature scan with the model's ground state (6 spins and 20 couplings per cell, supercells of some thousands of spins): 30 s on 16 vCPUs (AMD EPYC).", "Together these used 23 vCPU-hours."]}}